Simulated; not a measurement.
{"subject": "Diffusion of one Zr adatom on Ta(110)", "series": ["Adatoms on Ta(110), in which the adatom changes", "Zr adatoms on metals' bcc (110) faces, in which the substrate's metal changes"], "substrate": "The cell has Ta₆₄ and one adatom, in 11.41 × 11.41 Å at 109°, and is 22.5 Å high. It was cut from the bcc crystal (a = 3.294 Å in r²SCAN+rVV10), with close-packed rows along x, and its lowest 32 atoms are held. The clean slab was relaxed in each semilocal method, also from one random shake, which found nothing lower by over 0.02 eV. No other reconstruction was tried, whatever the real face does.", "method": {"r²SCAN+rVV10": "Plane-wave PAW in the DFT code, with a cutoff of 450 eV (the middle of a smooth one), 3 × 3 k-points centred on Γ, Gaussian smearing of 0.15 eV extrapolated to zero, and a dipole correction. Spin is collinear, with a free moment. Each site and saddle is converged to 0.03 eV/Å on DFT's own forces, and each saddle's DFT curvature along its path is negative or nearly zero, unless a doubt says otherwise. Forces had an SCF tolerance of 1e-6 eV an atom, which is looser than the default. Each energy had the default, and the program's search for lower electronic states.", "PBEsol": "Converged in the same way at its own lattice constant (-0.4%), with a cutoff of 420 eV. Its points began at r²SCAN+rVV10's, and it had no search of its own for other sites or paths.", "RPBE": "Converged in the same way at its own lattice constant (+1.4%), with a cutoff of 420 eV. Its points began at r²SCAN+rVV10's, and it had no search of its own for other sites or paths.", "search": "The learned potential PET-MAD-S v1.6.0 and then PET-OMAD-S v1.0.0, corrected to this case's 12 r²SCAN+rVV10 points, proposed the structures. From 6 unlike places it found 1 site and traced 2 paths between sites, and 5 exchanges with one surface atom, of which DFT followed the lowest if it came within about 0.6 eV of the hops. Every energy here is DFT's, but which sites a saddle joins, and the stability of each point in other directions, rest on that corrected potential. An exchange that DFT didn't follow can still end far below the adatom's lowest site.", "left_out": "The energies have no zero-point or thermal part, and no spin–orbit coupling. The cell is neutral, and the surface has no defects but those named."}, "known_errors": ["Against 87 measured barriers on flat faces, mostly of metals, r²SCAN+rVV10's median error is 26% (0.08 eV), more often too high than too low, which misses our mark of 20%. Between cases that share an adatom or a substrate and differ by over 0.1 eV, it has the right order in 169 of 186 pairs, with a mean error of 47% of the mean difference. The measurements have errors too, and those of different laboratories sometimes differ severalfold. On the 67 that all three have, the median errors are 25% in r²SCAN+rVV10, 26% in PBEsol and 19% in RPBE.", "Against 26 measured adsorption energies of metal atoms, nearly all on metals, r²SCAN+rVV10's median error is 26% (0.53 eV; always guessing the measured median gives 15%), and it binds too strongly in 21. That misses our mark of 10%.", "A harder search from other starts, begun on another potential, was made for 24 random cases of this sort. It changed none of 31 barriers by over 0.03 eV, and 2 more had a value in only one of the searches. Rearranged structures are only met by chance, and it met one over 0.1 eV below the usual search's lowest in 1 of those cases. In one its lowest site was 1.6 eV (20%) higher.", "In 15 random cases on flat metals, two more layers with a finer k-mesh and more vacuum changed barriers by a mean of 0.01 eV (2% of their mean size) and at most 0.03 eV, and adsorption energies by a mean of 0.04 eV (1% or less of their mean size) and at most 0.14 eV. In 1 case the larger cell gave no barrier. In one more the two cells' lowest sites were unlike structures, 2.8 eV apart.", "In 11 random cases on flat metals, a wider cell changed barriers by a mean of 0.01 eV (3% of their mean size) and at most 0.07 eV, and adsorption energies by a mean of 0.04 eV (1% of their mean size) and at most 0.11 eV. In one more the two cells' lowest sites were unlike structures, 1.1 eV apart."], "meanings": "An adsorption energy is from the clean slab and the free atom, and is negative where the atom binds. A barrier for hopping is the highest saddle on the lowest route that was found from the adatom's lowest site to a copy of it, less that site's energy. A structure counts as rearranged, and not as a site, if an atom of the slab has left its place, or if the adatom lies over 2 Å below where it would touch the slab from above (by covalent radii).", "energies_eV": {"barrier for hopping, in the easiest direction": {"r²SCAN+rVV10": 0.223, "PBEsol": 0.273, "RPBE": 0.286}, "adsorption energy": {"r²SCAN+rVV10": -5.696, "PBEsol": -6.405, "RPBE": -5.358}}, "agreement_between_methods": ["The barrier for hopping spans 0.063 eV among these 3 methods, or 24% of their mean size.", "The adsorption energy spans 1.047 eV among these 3 methods, or 18% of their mean size.", "They agree on the sign of each energy that more than one of them gives."], "rates_per_second": {"about": "At 25, 100, 250 and 400 °C, for crossing one copy of that saddle from the site that its barrier counts from, by transition-state theory with no tunnelling or recrossing. Every method takes r²SCAN+rVV10's prefactors, which treat the adatom alone, on a held slab, as a quantum harmonic oscillator. The prefactors haven't been checked against measurements, and an error of 0.1 eV in a barrier changes a rate 49-fold at 25 °C and 5.6-fold at 400 °C.", "hopping, in the easiest direction": {"prefactor": "2.1e12, 2.1e12, 2.1e12, 2.1e12 (from vibrations of 2.0, 2.1 and 5.4 THz at the site, and 2.2 and 5.1 THz across the saddle)", "r²SCAN+rVV10": "3.5e8, 2.0e9, 1.5e10, 4.4e10", "PBEsol": "5.1e7, 4.3e8, 4.9e9, 1.9e10", "RPBE": "3.1e7, 2.8e8, 3.6e9, 1.5e10", "fastest_over_slowest": "12, 7.1, 4, 3"}}, "routes_in_r²SCAN+rVV10": {"barrier for hopping, in the easiest direction": "Routes of this height span the whole plane. On the corrected potential one of them has 1 move, of 2.9 Å, and advances by (2.9, 0.0) Å."}, "sites_and_saddles_in_r²SCAN+rVV10": {"lowest site": {"place": "a long bridge (the lattice's own site)", "nearest_neighbours_A": "2 Ta at 2.71, 2 Ta at 3.08", "height_over_the_clean_slab's_outermost_atom_A": 2.05, "most_displaced_atom_of_the_slab": "Ta, by 0.08 Å", "adatom's_Bader_charge_e": 0.51, "adatom's_Hirshfeld_moment_muB": 0.0, "change_in_the_work_function_eV": -0.74, "atoms_around_the_adatom_A": "Zr 0.00 0.00 0.00; Ta 0.98 1.39 -2.10; Ta -0.98 -1.39 -2.10; Ta 1.90 -1.34 -2.01; Ta -1.90 1.34 -2.01; Ta 0.00 0.00 -4.32"}, "saddle of the hop": {"energy_over_the_lowest_site_eV": 0.223, "place": "a short bridge", "nearest_neighbours_A": "2 Ta at 2.67", "height_over_the_clean_slab's_outermost_atom_A": 2.12, "most_displaced_atom_of_the_slab": "Ta, by 0.13 Å", "adatom's_Bader_charge_e": 0.53, "adatom's_Hirshfeld_moment_muB": 1.0, "cell's_moment_muB": 0.92, "change_in_the_work_function_eV": -0.77, "adatom's_rough_share_of_the_motion_along_the_path": 0.95, "atoms_around_the_adatom_A": "Zr 0.00 0.00 0.00; Ta -0.52 1.42 -2.20; Ta 0.53 -1.43 -2.20; Ta 2.31 1.26 -2.05; Ta -2.31 -1.27 -2.05; Ta -3.37 1.34 -2.08; Ta 3.37 -1.35 -2.08"}}, "clean_surface": {"work_function_eV": {"r²SCAN+rVV10": 4.99, "PBEsol": 4.88, "RPBE": 4.65}, "top_layer's_d_band_centre_from_the_Fermi_level_eV": {"r²SCAN+rVV10": {"Ta": 1.23}}}, "free_atom": {"moment_muB": {"r²SCAN+rVV10": 4.0, "PBEsol": 4.0, "RPBE": 2.0}, "note": "Each is that method's lowest state, while the real atom has 2 unpaired electrons (by ASE's table)."}, "run_times": ["r²SCAN+rVV10 relaxation of a bulk metal in the DFT code (1 atoms): 12 s on 8 vCPUs (AMD EPYC).", "r²SCAN+rVV10 relaxation of a clean slab (64 atoms): 846 s on 16 vCPUs (AMD EPYC).", "search for sites and paths on the learned potential PET-MAD-S v1.6.0 (65 atoms): 134 s on 8 vCPUs (AMD EPYC).", "r²SCAN+rVV10 single points that steer the search in the DFT code, 4 runs (65 atoms): 521 to 1,219 s each on 16 vCPUs (AMD EPYC 9755, Intel Xeon).", "search for sites and paths on the learned potential PET-OMAD-S v1.0.0, corrected to the DFT points so far, 3 runs (65 atoms): 139 to 406 s each on 8 vCPUs (AMD EPYC).", "r²SCAN+rVV10 points that settle a minimum, and its search for lower states, in the DFT code (65 atoms): 3,857 s on 16 vCPUs (Intel Xeon).", "r²SCAN+rVV10 points that settle a saddle, and its search for lower states, in the DFT code (65 atoms): 2,205 s on 16 vCPUs (Intel Xeon).", "r²SCAN+rVV10 single point of a clean slab, with the search for lower states, in the DFT code (64 atoms): 767 s on 16 vCPUs (AMD EPYC).", "r²SCAN+rVV10 states of a free atom in the DFT code (1 atoms): 291 s on 8 vCPUs (AMD EPYC).", "r²SCAN+rVV10 single points for the adatom's vibrations in the DFT code, 2 runs (65 atoms): 799 to 2,119 s each on 16 vCPUs (AMD EPYC 9755).", "PBEsol relaxation of a bulk metal in the DFT code (1 atoms): 8 s on 8 vCPUs (AMD EPYC).", "PBEsol relaxation of a clean slab, 2 runs (64 atoms): 30 to 420 s each on 16 vCPUs (AMD EPYC).", "PBEsol single point of a clean slab, with the search for lower states, in the DFT code (64 atoms): 391 s on 16 vCPUs (AMD EPYC).", "PBEsol states of a free atom in the DFT code (1 atoms): 100 s on 8 vCPUs (AMD EPYC).", "PBEsol points that settle a minimum, and its search for lower states, in the DFT code (65 atoms): 983 s on 16 vCPUs (Intel Xeon).", "PBEsol points that settle a saddle, and its search for lower states, in the DFT code (65 atoms): 859 s on 16 vCPUs (Intel Xeon).", "RPBE relaxation of a bulk metal in the DFT code (1 atoms): 9 s on 8 vCPUs (AMD EPYC).", "RPBE relaxation of a clean slab, 2 runs (64 atoms): 38 to 529 s each on 16 vCPUs (AMD EPYC).", "RPBE single point of a clean slab, with the search for lower states, in the DFT code (64 atoms): 413 s on 16 vCPUs (AMD EPYC).", "RPBE states of a free atom in the DFT code (1 atoms): 22 s on 8 vCPUs (AMD EPYC).", "RPBE points that settle a minimum, and its search for lower states, in the DFT code (65 atoms): 934 s on 16 vCPUs (Intel Xeon).", "RPBE points that settle a saddle, and its search for lower states, in the DFT code (65 atoms): 1,223 s on 16 vCPUs (Intel Xeon)."]}